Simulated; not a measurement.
{"formula": "Ge4As2Te7", "space_group": "R-3m", "property": "Seebeck coefficient against doping and temperature", "of": {"carriers": "holes"}, "method": {"name": "Boltzmann equation at a constant relaxation time, on r²SCAN's bands with spin–orbit coupling and without rVV10", "program": "The DFT code and BoltzTraP2 26.3.1", "known_error": "In our tests on six undoped semimetals at 300 K, it had the wrong sign in four, and missed the measured coefficients by 9 to 177 μV/K. In later tests with the DFT code on ScAs and WSi₂, whose bands overlap by over 1 eV, it had the right signs, and missed their small coefficients by up to 7 μV/K. In our tests on 18 doped crystals with gaps under 1 eV in r²SCAN, it missed 76 measured coefficients by 24 μV/K in the median, and nine in ten by under 100. Our checks add no k-points between the lines that a note describes, so a value can occasionally be off by several times what they show, above all where many bands cross near an edge, as in a supercell. The valence and conduction bands come so close near the Fermi level that the interpolation may not follow them, which our checks wouldn't show. That can put the mean conductivities about 10% off, the first set's mean coefficients about 10% or 10 μV/K, whichever is more, and the other values perhaps further."}, "notes": ["The undoped values hang on the gap, and the coefficient above all on the assumption that electrons and holes have the same relaxation time.", "Each mass is that of one parabolic band with as many holes and the same conductivity or Seebeck coefficient. Those are of the holes alone, and count the undoped crystal's own among them.", "While one sign of carrier conducts, the coefficient depends on how the relaxation time changes with energy, and not on its length. The second set of values has scattering in proportion to the density of states, which in doped crystals missed measurements by more, nearly always falling short, and sometimes had the wrong sign.", "Doping only moves the Fermi level in the static crystal's bands, which is crude at 10²¹ per cm³. Phonon drag and polarons are left out, and whether the crystal can be so doped or so heated isn't calculated.", "The remaining notes are on the crystal's structure and ground state.", "With spin–orbit coupling a gap in r²SCAN+rVV10 is usually too narrow, so it needn't be nearer the real one than the gap without."], "caution": "Some of these results are doubtful; see the notes after them.", "values": {"net_doping_per_cm3": [1e+18, 1e+19, 1e+20, 1e+21], "seebeck_coefficient_microvolt_per_K": {"300 K": [77, 117, 112, 32], "600 K": [90, 136, 180, 66], "900 K": [63, 79, 164, 95]}, "seebeck_coefficient_with_scattering_by_density_of_states_microvolt_per_K": {"300 K": [null, 52, -33, -7], "600 K": [null, null, -10, -16], "900 K": [48, 46, 24, -22]}, "seebeck_coefficient_by_axis_microvolt_per_K": {"a": {"300 K": [76, 109, 103, 31], "600 K": [71, 115, 166, 62], "900 K": [46, 61, 147, 91]}, "c": {"300 K": [null, 351, 156, null], "600 K": [257, 295, 240, null], "900 K": [null, null, null, null]}}, "conductivity_over_relaxation_time_1e18_per_ohm_m_s": {"300 K": [0.89, 2.2, 15, 76], "600 K": [3.4, 3.8, 12, 64], "900 K": [8.2, 8.3, 12, 55]}, "conductivity_over_relaxation_time_by_axis_1e18_per_ohm_m_s": {"a": {"300 K": [1.3, 3.2, 19, 84], "600 K": [4.6, 5.1, 15, 71], "900 K": [10, 10, 14, 61]}, "c": {"300 K": [null, 0.21, 8.3, null], "600 K": [1.1, 1.3, 7.0, null], "900 K": [null, null, null, null]}}, "undoped_seebeck_coefficient_microvolt_per_K": {"300 K": 50, "600 K": 84, "900 K": 61}, "undoped_seebeck_coefficient_with_scattering_by_density_of_states_microvolt_per_K": {"300 K": null, "600 K": null, "900 K": 48}, "undoped_seebeck_coefficient_by_axis_microvolt_per_K": {"a": {"300 K": 50, "600 K": 65, "900 K": 44}, "c": {"300 K": null, "600 K": 251, "900 K": null}}, "undoped_conductivity_over_relaxation_time_1e18_per_ohm_m_s": {"300 K": 0.83, "600 K": 3.4, "900 K": 8.2}, "undoped_conductivity_over_relaxation_time_by_axis_1e18_per_ohm_m_s": {"a": {"300 K": 1.2, "600 K": 4.5, "900 K": 10}, "c": {"300 K": null, "600 K": 1.0, "900 K": null}}, "undoped_carriers_of_each_sign_per_cm3": {"300 K": 2.5e+18, "600 K": 1.5e+19, "900 K": 5.4e+19}, "fermi_level_below_the_valence_band_top_eV": {"300 K": [0.03, 0.08, 0.21, 0.37], "600 K": [0.04, 0.06, 0.16, 0.35], "900 K": [0.04, 0.04, 0.11, 0.33]}, "conductivity_mass_in_electron_masses": {"300 K": [0.12, 0.13, 0.19, 0.37], "600 K": [0.19, 0.19, 0.24, 0.44], "900 K": [0.3, 0.3, 0.32, 0.51]}, "seebeck_mass_in_electron_masses": {"300 K": [0.19, 0.22, 0.89, 1.1], "600 K": [0.54, 0.58, 0.93, 1.1], "900 K": [0.92, 0.93, 1.0, 1.1]}, "highest_power_factor_over_relaxation_time_1e10_W_per_m_K2_s": {"300 K": 24, "600 K": 51, "900 K": 63}, "doping_at_that_power_factor_per_cm3": {"300 K": 3e+20, "600 K": 3e+20, "900 K": 4e+20}, "seebeck_coefficient_at_that_power_factor_microvolt_per_K": {"300 K": 85, "600 K": 134, "900 K": 141}, "with_a_coefficient_of_at_least_100_microvolt_per_K": {"highest_power_factor_over_relaxation_time_1e10_W_per_m_K2_s": {"300 K": 22}, "doping_at_that_power_factor_per_cm3": {"300 K": 2e+20}, "seebeck_coefficient_at_that_power_factor_microvolt_per_K": {"300 K": 101}}, "gap_of_these_bands_eV": 0.0}, "structure": {"cell": {"a": 4.141, "c": 71.052}, "sites": [["Ge", "6c", 0, 0, 0.0737], ["Ge", "6c", 0, 0, 0.3088], ["As", "6c", 0, 0, 0.4569], ["Te", "3a", 0, 0, 0], ["Te", "6c", 0, 0, 0.145], ["Te", "6c", 0, 0, 0.2358], ["Te", "6c", 0, 0, 0.3822]], "relaxed_in": "r²SCAN+rVV10", "starting_structure": "a calculated one from the Materials Project"}, "ground_state": {"method": "r²SCAN+rVV10", "program": "dft", "energy_above_hull_meV_per_atom": 38, "magnetic_order": "none"}, "notes_on_the_results": {"notes": ["The undoped crystal's own electrons and holes change the coefficient by 10 μV/K or more up to 10¹⁸ per cm³ at 300 K, up to 10¹⁹ at 600 K and up to 10²⁰ at 900 K, and the second set's often at heavier doping and lower temperature too. Those values hang on the gap, and on giving electrons and holes the same relaxation time. r²SCAN can close a real gap.", "The bands have next to no gap or overlap, against a gap of 0.14 eV without spin–orbit coupling. A narrow gap or an overlap can change much with the method, and these results with it.", "The sums count the calculated bands' states within 1.2 eV of the band edges, with BoltzTraP2's limit on the Fermi function's argument (fd._FD_XMAX) set to 60. For the second set, our script finds the mean squared velocity at each energy in bins of 0.005 meV, on up to eight randomly shifted k-meshes.", "BoltzTraP2 interpolated the bands from 1,130 k-points that symmetry leaves distinct, and misses further points near the edges by about 3 meV. The crystal's lattice planes lie up to 23.7 Å apart, so each k-point near a band edge was put on a line of 16 across the zone, at right angles to those planes. As a check, the sums were repeated with lines of half as many, and with a Fourier series that is smoother from one line to the next, and on a coarser mesh of the interpolated bands, each time with other random shifts. That changes the given tables of Seebeck coefficients and conductivities by 5% or less, with a coefficient's size taken as at least 86 μV/K and at most 500. Any that it changes by over 5%, or doesn't give, is null, as is an axis's coefficient wherever its conductivity is. So is any mass or power factor that rests on one, or itself changes by over 10%, or whose best doping isn't settled.", "The values without an axis are for grains of all orientations side by side. It can conduct under 5% as well along c as it does at best, so the coefficient there is of little use, and a few carriers of the other sign can set it.", "The highest power factor is sought among the dopings of 10¹⁷ to 10²¹ per cm³ that give the coefficient the carriers' own sign, and leave the Fermi level within 0.5 eV of the gap. At 300 K its coefficient is under 100 μV/K in size, so the carriers' own conduction of heat would leave a poor thermoelectric.", "The remaining notes are on the crystal's structure and ground state.", "In r²SCAN+rVV10, a gap as narrow as this crystal's is often half the real one, or less."]}, "run_times": {"this_property": ["r²SCAN single point, 2 runs (13 atoms): 8 s (49 k-points) and 14 s (169 k-points) on 4 vCPUs (Intel Xeon 6975P-C).", "r²SCAN single point with band energies, 4 runs (13 atoms, 64 k-points): from 11 s (bands at 15 k-points) to 41 s (bands at 49 k-points) on 4 vCPUs, summing to 75 s.", "r²SCAN+SOC single point with band energies, 9 runs (13 atoms, 49 k-points): from 16 s (bands at 15 k-points) to 8.1 min (bands at 194 k-points) on 16 vCPUs, summing to 29 min.", "BoltzTraP2, band interpolation and Boltzmann transport, 4 runs (13 atoms, 14 bands): from 29 s (570 irreducible k-points) to 81 s (1,130 irreducible k-points) on 4 vCPUs (AMD EPYC), summing to 4.0 min.", "Together these used 8.0 vCPU-hours."]}}